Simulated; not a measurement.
{"formula": "Si", "space_group": "P6_3/mmc", "property": "shifts of the vibrations at Γ with pressure", "method": {"name": "harmonic modes at Γ, from force constants by perturbation theory in r²SCAN, in cells with 2% less and more volume, with the shape and atoms relaxed", "program": "The DFT code, with our own scripts for the modes and their slopes", "known_error": "In our tests on 14 insulators without moments, half of 62 measured slopes, all under 10 cm⁻¹ per GPa, were met within 0.4, and nine in ten within 1.1."}, "notes": ["A Grüneisen parameter is −d ln ν/d ln V, and a slope is that times the frequency over the bulk modulus, both at zero pressure and 0 K.", "In our tests, two codes' Grüneisen parameters differed by up to 0.15 for lines above 170 cm⁻¹, and mostly by up to 0.4 for those from 90 to 150, and none under 90 was compared. For a line near 90 cm⁻¹ that pressure softens fast, they were −5.9 and −4.4."], "caution": "The crystal's structure or ground state is in some doubt; see the notes after the results.", "structure": {"cell": {"a": 3.833, "c": 6.341}, "sites": [["Si", "4f", "1/3", "2/3", 0.0631]], "relaxed_in": "r²SCAN", "starting_structure": "a calculated one from the Materials Project"}, "values": {"highest_mode_slope_cm-1_per_GPa": 5.3, "highest_mode_gruneisen_parameter": 1.0, "least_gruneisen_parameter_of_modes_from_50_cm-1": -1.8, "modes": [{"frequency_cm-1": 109, "symmetry": "E2u", "allowed_in": "neither Raman nor infrared", "gruneisen_parameter": -1.8, "slope_cm-1_per_GPa": -2.0}, {"frequency_cm-1": 385, "symmetry": "B1g", "allowed_in": "neither Raman nor infrared", "gruneisen_parameter": 0.4, "slope_cm-1_per_GPa": 1.6}, {"frequency_cm-1": 416, "symmetry": "B2u", "allowed_in": "neither Raman nor infrared", "gruneisen_parameter": 1.61, "slope_cm-1_per_GPa": 6.9}, {"frequency_cm-1": 494, "symmetry": "E2g", "allowed_in": "Raman", "gruneisen_parameter": 1.2, "slope_cm-1_per_GPa": 6.1, "kinetic_energy_and_motion": "stretches Si–Si"}, {"frequency_cm-1": 513, "symmetry": "E1g", "allowed_in": "Raman", "gruneisen_parameter": 0.97, "slope_cm-1_per_GPa": 5.1, "kinetic_energy_and_motion": "stretches Si–Si"}, {"frequency_cm-1": 513, "symmetry": "A1g", "allowed_in": "Raman", "gruneisen_parameter": 1.0, "slope_cm-1_per_GPa": 5.3, "kinetic_energy_and_motion": "stretches Si–Si"}], "bulk_modulus_GPa": 97, "percent_change_of_axes_for_1_percent_of_volume": {"a": 0.34, "c": 0.32}}, "measured": ["Measured on Si (diamond, Fd-3m): bulk modulus 97.88 GPa.", "Measured on Si (Fd-3m): bulk modulus 98.8 GPa (isothermal).", "Measured on Si (diamond, Fd-3m): bulk modulus 98 GPa."], "ground_state": {"method": "r²SCAN", "program": "dft", "energy_above_hull_meV_per_atom": 13, "magnetic_order": "none"}, "notes_on_the_results": {"notes": ["A separate calculation of its harmonic spectrum, by frozen waves, found no imaginary mode at its own wavevectors.", "The remaining notes are on the crystal's structure and ground state.", "Another structure of this formula, a measured one (COD 4104917) in space group Fd-3m, lies 13 meV per atom below the crystal.", "At its size, the gap in r²SCAN is typically 20 to 40% too narrow, by our tests, and can be under half the real one."]}, "run_times": {"this_property": ["r²SCAN relaxation in a fixed cell, 5 runs (4 atoms, 600 k-points): from 5 s (1 step) to 8 s (3 steps) on 4 vCPUs (AMD EPYC), summing to 33 s.", "r²SCAN DFPT Γ-point phonons with their ground state, 3 runs (4 atoms, 320 k-points): 9 to 10 s each on 4 vCPUs (AMD EPYC), summing to 28 s.", "Together these used 4.1 vCPU-minutes."]}}